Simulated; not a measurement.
{"formula": "HfMn", "space_group": "Fd-3m", "property": "vacancy", "of": {"defect": "Hf vacancy", "charge": 0}, "method": {"name": "r²SCAN supercell, relaxed in a fixed cell", "program": "dft", "known_error": "In 25 pure metals the vacancy's energy was 0.3 eV from the measured one on average and up to 1.1 eV off; no alloy or metallic compound was checked, and of magnetic compounds only two oxides, whose O vacancies were 0.3 and 0.9 eV too high."}, "notes": ["It is in a ferrimagnetic supercell of 96 atoms that repeats every 11.9 Å.", "The values leave out spin–orbit coupling.", "The remaining notes are on the crystal's structure and ground state.", "r²SCAN can give a metal moments that are too large, or that the real one lacks, and can choose the wrong order.", "r²SCAN's large moments on Mn made several metals' volumes over 5% too large in our tests."], "caution": "Some of these results are doubtful; see the notes after them.", "structure": {"origin_choice": 2, "cell": {"a": 11.902}, "sites": [["Hf", "48f", 0.4314, 0.125, 0.125], ["Mn", "16c", 0, 0, 0], ["Mn", "32e", 0.2065, 0.2065, 0.2065]], "relaxed_in": "r²SCAN", "starting_structure": "a calculated one from the Materials Project"}, "values": {"formation_energy_with_its_atom_put_in_its_element_eV": 3.41, "the_same_with_no_atom_moved_eV": 3.56, "element_as": "hcp Hf (space group P6_3/mmc)", "change_of_net_moment_muB": 0.7}, "ground_state": {"method": "r²SCAN", "program": "dft", "energy_above_hull_meV_per_atom": 13, "magnetic_order": "ferrimagnetic", "kind_of_order_is_decided_in_this_method": false}, "notes_on_the_results": {"notes": ["A magnetic order or a slight distortion makes its Hf atoms unlike, and this is the cheapest that was calculated.", "Relaxing moves the nearest atoms: 6 Mn by 0.04 Å outwards on average; 8 Hf by under 0.01 Å on average.", "A learned potential (PET-OMat) gave DFT its first guesses, and found no other low minimum by pushing the atoms around this vacancy. Also relaxed: another Hf, 0.12 eV higher (its largest move is Mn's 0.10 Å).", "The crystal lies above a mixture that has elemental Hf, so Hf's chemical potential in it may be above the element's, which would raise the energy by as much.", "The remaining notes are on the crystal's structure and ground state.", "The magnetic order is undecided, since the lowest states are too close to rank with confidence.", "In its magnetic order, a distortion strains the crystal by up to 0.6% and shifts atoms by up to 0.08 Å, which is averaged out in the structure that is given."]}, "run_times": {"this_property": ["The learned potential PET-OMat, relaxations of a supercell with a vacancy (95 atoms, 2 defect positions): 45 s on 16 vCPUs (AMD EPYC).", "r²SCAN relaxation in a fixed cell, 3 runs (3×3×3 k-mesh, spin-polarised): from 14 min (96 atoms, 5 steps) to 16 min (95 atoms, 6 steps) on 16 vCPUs (AMD EPYC), summing to 45 min.", "r²SCAN single point (24 atoms, 432 k-points, spin-polarised): 67 s on 16 vCPUs (AMD EPYC).", "r²SCAN single point (24 atoms, 108 k-points, spin-polarised): 2.8 min on 4 vCPUs (Intel Xeon Platinum 8375C).", "r²SCAN single point, 2 runs (95 atoms, 3×3×3 k-mesh, spin-polarised): 10 min each on 16 vCPUs (AMD EPYC).", "r²SCAN single point, 2 runs (95 atoms, 108 k-points, spin-polarised): 25 to 29 min each on 32 vCPUs (Intel Xeon).", "Together these used 47 vCPU-hours.", "Its runs, timed or not, include those on the perfect crystal, but not any shared ones behind its element's energy."]}}